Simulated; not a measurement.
{"formula": "HfPd9Sb2", "space_group": "P4/mmm", "property": "electric field gradients and quadrupole couplings", "method": {"name": "r²SCAN", "program": "our DFT code", "known_error": "In our tests on 74 crystals, 83 quadrupole couplings of various elements lay typically 10% from the measured ones, and within 25% four times in five, though small ones can be far off."}, "notes": ["The gradients are for atoms at rest. Vzz is the tensor's principal value of largest size. A coupling is the size of eQVzz/h, for the isotope's tabulated quadrupole moment Q (Stone, IAEA, INDC(NDS)-0833, 2021). A site's number counts its element's sites in the structure's order.", "Spin–orbit coupling is left out, which can move the gradients at and beside Hf and Sb. In our tests it moved some heavy elements' by next to nothing, and Bi's in Bi₂Se₃ by over half."], "caution": "Some of these results are doubtful; see the notes after them.", "values": {"sites": {"Hf": {"Vzz_1e21_V_per_m2": 2.66, "asymmetry": 0.0, "isotope": "177Hf", "quadrupole_coupling_size_MHz": 217, "highest_NQR_line_MHz": 46.5}, "Pd1": {"Vzz_1e21_V_per_m2": -10.1, "asymmetry": 0.0, "isotope": "105Pd", "quadrupole_coupling_size_MHz": 161, "highest_NQR_line_MHz": 48.4}, "Pd2": {"Vzz_1e21_V_per_m2": -9.41, "asymmetry": 0.18, "isotope": "105Pd", "quadrupole_coupling_size_MHz": 150, "highest_NQR_line_MHz": 44.8}, "Pd3": {"Vzz_1e21_V_per_m2": -8.66, "asymmetry": 0.0, "isotope": "105Pd", "quadrupole_coupling_size_MHz": 138, "highest_NQR_line_MHz": 41.5}, "Pd4": {"Vzz_1e21_V_per_m2": -10.0, "asymmetry": 0.21, "isotope": "105Pd", "quadrupole_coupling_size_MHz": 160, "highest_NQR_line_MHz": 47.5}, "Sb": {"Vzz_1e21_V_per_m2": 3.35, "asymmetry": 0.0, "Vzz_axis": "along c", "isotope": "121Sb", "quadrupole_coupling_size_MHz": 44.0, "highest_NQR_line_MHz": 13.2}}}, "structure": {"cell": {"a": 4.012, "c": 12.008}, "sites": [["Hf", "1a", 0, 0, 0], ["Pd", "1c", 0.5, 0.5, 0], ["Pd", "2e", 0, 0.5, 0.5], ["Pd", "2h", 0.5, 0.5, 0.3323], ["Pd", "4i", 0, 0.5, 0.1623], ["Sb", "2g", 0, 0, 0.3345]], "relaxed_in": "r²SCAN", "starting_structure": "a calculated one from the Alexandria database"}, "ground_state": {"method": "r²SCAN", "program": "our DFT code", "energy_above_hull_meV_per_atom": 46, "magnetic_order": "none"}, "notes_on_the_results": {"notes": ["At Sb, a coarser mesh of k-points changes the gradient by 10%.", "By Löwdin's projections, Sb's p orbital along the axis of Vzz holds 1.05 electrons, and the two across it 1.08 each on average. These counts move charge from anions to cations, so they compare only between sites with like neighbours, and to about 0.03 electron. In our tests an imbalance of under 0.2 electron followed the gradient poorly.", "The gradient at Pd1, Pd2, Pd3 and Pd4 is what is left of large parts that cancel. In our repeats of gradients over 0.3 × 10²¹ V/m² that passed our other checks, our DFT code's and VASP's sizes differed by over a quarter at 3 of 36 sites of Pd and 12 of 55 of Pt.", "At Hf, Pd1, Pd2, Pd3 and Pd4, a coarser mesh of k-points may change the gradient by up to a quarter, or by 0.04 × 10²¹ V/m² where it is small."]}, "run_times": {"this_property": ["Our DFT code, r²SCAN single point with electric field gradients (12 atoms, 968 k-points): 11 s on 16 vCPUs (AMD EPYC).", "Our DFT code, r²SCAN single point with electric field gradients (12 atoms, 432 k-points): 27 s on 4 vCPUs (Intel Xeon).", "Our DFT code, r²SCAN single point (12 atoms, 432 k-points): 87 s on 4 vCPUs (Intel Xeon).", "Together these used 11 vCPU-minutes."]}}